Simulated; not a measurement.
{"formula": "Y2MgSn2", "space_group": "P4/mbm", "property": "Mössbauer parameters", "of": {"nucleus": "119Sn"}, "method": {"name": "r²SCAN", "program": "dft", "known_error": "In our tests its isomer shifts missed 27 measured ones by 0.12 mm/s on average, and its splittings were typically a quarter off, and too large for tin(II)."}, "notes": ["The parameters are for atoms at rest. Velocities are for the γ ray of 23.87 keV. The splitting has the sign of eQVzz, for the excited level's tabulated quadrupole moment Q of −132 mb (Stone, IAEA, INDC(NDS)-0833, 2021).", "The isomer shift is against CaSnO₃ or SnO₂, from the density at the nucleus by a straight line that is fitted to the measured shifts of 27 sites. How well it ranks similar crystals hasn't been tested.", "Spin–orbit coupling is left out, which can move the gradients at and beside Sn. In our tests it moved some heavy elements' by next to nothing, and Bi's in Bi₂Se₃ by over half.", "Where the asymmetry is near 1, the signs and Vzz's axis say little."], "structure": {"cell": {"a": 7.662, "c": 4.502}, "sites": [["Y", "4g", 0.1749, 0.6749, 0], ["Mg", "2b", 0, 0, 0.5], ["Sn", "4h", 0.3691, 0.8691, 0.5]], "relaxed_in": "r²SCAN", "starting_structure": "a calculated one, made by putting other elements into a structure from the Materials Project or the Crystallography Open Database and relaxing it with the learned potential PET-OMat"}, "values": {"sites": {"Sn": {"isomer_shift_mm_per_s": 1.83, "quadrupole_splitting_mm_per_s": -1.38, "Vzz_1e21_V_per_m2": 14.8, "asymmetry": 0.89, "Vzz_axis": "at right angles to c (towards a neighbouring Sn)"}}}, "ground_state": {"method": "r²SCAN", "program": "dft", "energy_above_hull_meV_per_atom": 15, "magnetic_order": "none"}, "notes_on_the_results": {"notes": ["By Löwdin's projections, Sn's valence shell holds 1.39 s and 3.38 p electrons, of which the p orbital along the axis of Vzz holds 0.93 electrons, and the two across it 1.23 each on average. These counts move charge from anions to cations, so they compare only between sites with like neighbours, and to about 0.03 electron. In our tests such counts followed large changes of a gradient, but not always those of about 10%. In a few test crystals an s electron was worth about +3.6 mm/s of shift, and a p electron −0.4."]}, "run_times": {"this_property": ["r²SCAN single point with electric field gradients (10 atoms, 1,536 k-points): 17 s on 16 vCPUs (AMD EPYC).", "r²SCAN single point with electric field gradients (10 atoms, 686 k-points): 28 s on 4 vCPUs (AMD EPYC).", "r²SCAN single point (10 atoms, 350 k-points): 26 s on 4 vCPUs (AMD EPYC).", "Together these used 8.1 vCPU-minutes."]}}